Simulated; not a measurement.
{"formula": "K2S3", "space_group": "Cmc2_1", "property": "Seebeck coefficient against doping and temperature", "of": {"carriers": "holes"}, "method": {"name": "Boltzmann equation at a constant relaxation time, on HSE06's bands with spin–orbit coupling, as our own script fitted them to its levels and r²SCAN's", "program": "The DFT code and BoltzTraP2 26.3.1", "known_error": "In our only tests with gaps over 1 eV in r²SCAN, on three oxides and TiCoSb, whose gaps reach 2.2 eV, it fell short of all 14 measured coefficients, typically by a third."}, "notes": ["BoltzTraP2 interpolated the bands from 246 k-points that symmetry leaves distinct, and misses further points near the edges by about 1 meV.", "Each mass is that of one parabolic band with as many holes and the same conductivity or Seebeck coefficient.", "The values without an axis are for grains of all orientations side by side.", "While one sign of carrier conducts, the coefficient depends on how the relaxation time changes with energy, and not on its length. The second set of values has scattering in proportion to the density of states, which in doped crystals missed measurements by more, nearly always falling short, and sometimes had the wrong sign.", "The highest power factor is sought among the dopings of 10¹⁷ to 10²¹ per cm³ that give the coefficient the carriers' own sign, and leave the Fermi level within 0.5 eV of the gap.", "Doping only moves the Fermi level in the static crystal's bands, which is crude at 10²¹ per cm³. Phonon drag and polarons are left out, and whether the crystal can be so doped or so heated isn't calculated.", "The remaining notes are on the crystal's structure and ground state.", "The gap in r²SCAN+rVV10 is typically 20 to 30% too narrow, by our tests."], "caution": "The crystal's structure or ground state is in some doubt; see the notes after the results.", "values": {"net_doping_per_cm3": [1e+18, 1e+19, 1e+20, 1e+21], "seebeck_coefficient_microvolt_per_K": {"300 K": [696, 498, 300, 111], "600 K": [754, 555, 357, 159], "900 K": [782, 584, 386, 186]}, "seebeck_coefficient_with_scattering_by_density_of_states_microvolt_per_K": {"300 K": [654, 456, 262, 90], "600 K": [728, 530, 332, 137], "900 K": [765, 566, 368, 170]}, "seebeck_coefficient_by_axis_microvolt_per_K": {"a": {"300 K": [681, 482, 285, 92], "600 K": [739, 540, 342, 145], "900 K": [776, 578, 380, 183]}, "b": {"300 K": [711, 513, 315, 121], "600 K": [757, 559, 360, 158], "900 K": [778, 580, 381, 178]}, "c": {"300 K": [703, 504, 307, 120], "600 K": [762, 563, 365, 167], "900 K": [787, 589, 390, 190]}}, "conductivity_over_relaxation_time_1e18_per_ohm_m_s": {"300 K": [0.0076, 0.075, 0.74, 6.3], "600 K": [0.0053, 0.053, 0.53, 4.6], "900 K": [0.0039, 0.039, 0.38, 3.4]}, "conductivity_over_relaxation_time_by_axis_1e18_per_ohm_m_s": {"a": {"300 K": [0.0083, 0.082, 0.8, 6.2], "600 K": [0.0051, 0.051, 0.5, 4.1], "900 K": [0.0035, 0.035, 0.35, 3.0]}, "b": {"300 K": [0.0033, 0.033, 0.33, 3.1], "600 K": [0.0025, 0.025, 0.25, 2.3], "900 K": [0.0018, 0.018, 0.18, 1.6]}, "c": {"300 K": [0.011, 0.11, 1.1, 9.7], "600 K": [0.0083, 0.083, 0.82, 7.4], "900 K": [0.0062, 0.062, 0.62, 5.6]}}, "fermi_level_below_the_valence_band_top_eV": {"300 K": [-0.15, -0.09, -0.03, 0.05], "600 K": [-0.36, -0.24, -0.12, 0.02], "900 K": [-0.58, -0.4, -0.22, -0.03]}, "conductivity_mass_in_electron_masses": {"300 K": [3.7, 3.7, 3.8, 4.5], "600 K": [5.3, 5.3, 5.4, 6.1], "900 K": [7.3, 7.3, 7.4, 8.2]}, "seebeck_mass_in_electron_masses": {"300 K": [4.8, 4.8, 4.7, 4.1], "600 K": [3.8, 3.7, 3.7, 3.3], "900 K": [3.1, 3.1, 3.1, 2.8]}, "highest_power_factor_over_relaxation_time_1e10_W_per_m_K2_s": {"300 K": 9.5, "600 K": 12, "900 K": 12}, "doping_at_that_power_factor_per_cm3": {"300 K": 4e+20, "600 K": 7e+20, "900 K": 9e+20}, "seebeck_coefficient_at_that_power_factor_microvolt_per_K": {"300 K": 178, "600 K": 192, "900 K": 196}, "gap_of_these_bands_eV": 2.36}, "structure": {"cell": {"a": 7.263, "b": 9.904, "c": 7.325}, "sites": [["K", "4a", 0, 0.077, 0], ["K", "4a", 0, 0.395, 0.2266], ["S", "4a", 0, 0.2956, 0.6811], ["S", "8b", 0.2298, 0.341, 0.8424]], "relaxed_in": "r²SCAN+rVV10", "starting_structure": "a measured one from the Crystallography Open Database"}, "ground_state": {"method": "r²SCAN+rVV10", "program": "dft", "energy_above_hull_meV_per_atom": 0, "magnetic_order": "none"}, "notes_on_the_results": {"notes": ["The bands are r²SCAN's, corrected by a fit to HSE06's own levels at 42 k-points. Near the edges the fit misses a point that is left out of it by about 1 meV, on average.", "The bands have a gap of 2.36 eV, against a gap of 1.59 eV in r²SCAN with spin–orbit coupling.", "Within 0.3 eV of their top, the valence bands have maxima at a point near k = (0.67, 0, 0) (2 valleys), at a point near k = (0.23, 0, 0.5) (2 valleys, 0.21 eV lower) and at a point near k = (0.33, 0, 0) (2 valleys, 0.22 eV lower). Here k is in the reciprocal axes of the conventional cell. Valleys with a barrier of under 15 meV between them count as one.", "The remaining notes are on the crystal's structure and ground state.", "Learned potentials relaxed some other structures of this formula and put them higher, and DFT didn't calculate them, so one may still be lower."]}, "run_times": {"this_property": ["r²SCAN single point, 2 runs (10 atoms): 11 s (48 k-points) and 20 s (144 k-points) on 4 vCPUs.", "r²SCAN single point with band energies, 3 runs (10 atoms, 48 k-points): from 9 s (bands at 17 k-points) to 15 s (bands at 53 k-points) on 4 vCPUs (AMD EPYC), summing to 35 s.", "r²SCAN+SOC single point with band energies, 5 runs (10 atoms, 48 k-points): from 9 s (bands at 8 k-points) to 34 s (bands at 128 k-points) on 16 vCPUs (AMD EPYC), summing to 99 s.", "Gaussian-process model of a hybrid's correction to the bands, 3 runs: 1 to 2 s each on 4 vCPUs (Intel Xeon), summing to 5 s.", "HSE06+SOC single point with band energies, 2 runs (10 atoms, 3×3×3 k-mesh, light settings): 1.8 min (bands at 15 k-points) and 1.9 min (bands at 19 k-points) on 16 vCPUs (AMD EPYC).", "BoltzTraP2, band interpolation and Boltzmann transport (10 atoms, 12 bands, 246 irreducible k-points): 4 s on 4 vCPUs (Intel Xeon).", "BoltzTraP2, band interpolation and search for valleys (10 atoms, 12 bands, 246 irreducible k-points): 2 s on 4 vCPUs (Intel Xeon).", "Together these used 90 vCPU-minutes."]}}